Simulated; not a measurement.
{"formula": "ThSi", "space_group": "Pnma", "property": "relaxed structure and ground state", "method": {"name": "revPBE", "program": "dft", "in_general": "The crystal is relaxed with density functional theory in a plane-wave PAW code, using revPBE, a GGA functional, with spin. DFT starts from a learned potential's guess (PET-MAD or PET-OMat) where that lies near the starting structure, and from the starting structure too where the guess goes far. A few collinear magnetic orders are tried wherever a moment survives, and the relaxation keeps the starting symmetry unless such an order lowers it. All this is at 0 K, for perfectly ordered crystals, without zero-point energy, spin–orbit coupling, a Hubbard U or long-range dispersion forces."}, "notes": ["Thorium has no stable isotope, so this crystal is radioactive."], "values": {"volume_Å3_per_atom": 24.56, "density_g_per_cm3": 8.8, "formation_energy_eV_per_atom": -0.69, "band_gap_eV": 0.0, "magnetic_order": "none"}, "structure": {"cell": {"a": 8.007, "b": 4.145, "c": 5.919}, "sites": [["Th", "4c", 0.1804, 0.25, 0.1242], ["Si", "4c", 0.0378, 0.25, 0.627]], "relaxed_in": "revPBE", "starting_structure": "a measured one from the Crystallography Open Database", "before_relaxation": {"space_group": "Pnma", "cell": {"a": 7.88, "b": 4.15, "c": 5.89}, "sites": [["Th", "4c", 0.18, 0.25, 0.13], ["Si", "4c", 0.03, 0.25, 0.61]]}}, "measured": ["Measured at an unlisted temperature: a = 7.880 Å, b = 4.150 Å and c = 5.890 Å (Jacobson et al., Journal of the American Chemical Society 78, 4850, 1956; COD 4124657). The relaxed volume is 2.0% larger. In the measured cell, the relaxed fractional coordinates put every atom within 0.12 Å of its measured place. One Si atom's 2 nearest Si in the measured crystal lie at a mean of 2.49 Å, and in the relaxed one the same atoms lie at a mean of 2.63 Å. Either the calculation or the measurement may be at fault, since published coordinates are often much less sure than the cell."], "notes_on_the_results": {"notes": ["Relaxed ThSi: space group Pnma, 8 atoms in the primitive cell, 24.56 Å³ per atom, 8.80 g/cm³", "Neighbours: Th has 7 Si at 3.06 to 3.22 Å and 6 Th (4 at 3.78 and 2 at 3.85 Å). Si has 2 Si at 2.63 Å (104° apart) and 7 Th at 3.06 to 3.22 Å.", "Formation energy: −0.690 eV per atom, from fcc Th (space group Fm-3m) and Si (space group Fd-3m).", "Magnetism: no moments. No lower state came from starting with parallel or opposed spins.", "Band gap (revPBE): none, so it is a metal. The density of states at the Fermi level, averaged over about 0.1 eV, is 0.65 per eV per atom."]}, "run_times": {"this_calculation": ["revPBE single point, 10 runs (8 atoms): from 6 s (168 k-points, light settings) to 20 s (168 k-points, spin-polarised, light settings) on 4 vCPUs (Intel Xeon), summing to 2.1 min.", "revPBE single point, 2 runs (16 atoms, 105 k-points, spin-polarised, light settings): 11 to 18 s each on 16 vCPUs.", "revPBE relaxation (8 atoms, 210 k-points, 6 steps): 18 s on 4 vCPUs (Intel Xeon).", "revPBE single point with band energies (8 atoms, 240 k-points, bands at 212 k-points): 24 s on 4 vCPUs (Intel Xeon).", "Together these used 19 vCPU-minutes."]}}